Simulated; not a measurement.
{"formula": "MnInTiSe3", "space_group": "P2_1/m", "property": "refractive index and optical absorption", "method": {"name": "r²SCAN by independent particles, moved to HSE06's gap, without excitons, local fields, phonons or spin–orbit coupling", "program": "dft", "known_error": "We have no test on magnets, and in our tests on 54 other crystals with direct gaps over 1.2 eV, it missed the refractive index measured below the gap by 3% on average."}, "notes": ["Spin–orbit coupling, which is left out, may change the gap and this spectrum.", "HSE06 can hold up moments and open a false gap in a compound that is really a metal, as many with one d electron or a mixed valence are.", "The onsets share the error of HSE06's gap. In our tests on 44 magnetic insulators of 3d metals, HSE06 missed the measured gap, mostly an edge of absorption, by 0.7 eV on average, and was usually too wide.", "The remaining notes are on the crystal's structure and ground state.", "r²SCAN can choose the wrong magnetic order, or give one to a crystal that really has none."], "caution": "Some of these results are doubtful; see the notes after them.", "values": {"refractive_index_at_long_wavelengths": 3.24, "electronic_permittivity": 10.5, "refractive_index_at_589_nm": 4.04, "refractive_index_at_589_nm_by_polarisation": {"at 38° from c": 3.82, "along b": 4.06, "at 24° from a": 4.24}, "birefringence_at_long_wavelengths": 0.165, "birefringence_at_589_nm": 0.418, "abbe_number": null, "onset_of_direct_absorption_at_1_per_μm_eV": 1.51, "onset_above_band_gap_eV": 0.19, "onset_of_direct_absorption_at_10_per_μm_eV": 2.1, "direct_absorption_at_589_nm_per_μm": 10, "efficiency_of_an_ideal_solar_cell_0.5_μm_thick_by_direct_absorption_percent": 27.7}, "structure": {"cell": {"a": 3.824, "b": 10.267, "c": 7.362, "beta": 103.68}, "sites": [["Mn", "2e", 0.4971, 0.25, 0.9081], ["In", "2e", 0.7788, 0.25, 0.4859], ["Ti", "2a", 0, 0, 0], ["Se", "2e", 0.0904, 0.25, 0.1296], ["Se", "4f", 0.3709, 0.0388, 0.7497]], "relaxed_in": "r²SCAN", "starting_structure": "a calculated one from the Alexandria database"}, "ground_state": {"method": "r²SCAN", "program": "dft", "energy_above_hull_meV_per_atom": 86, "magnetic_order": "antiferromagnetic"}, "notes_on_the_results": {"notes": ["Every transition is moved up by 0.96 eV, which makes the least direct gap 1.38 eV, as in HSE06. The band gap in HSE06 is 1.32 eV, and without phonons nothing is absorbed between the two.", "The transition across r²SCAN's least direct gap is forbidden or nearly so: its Kane energy 2|p|²/m is under 0.01 eV. The first transition at that point whose mean Kane energy is 1 eV or more lies 1.26 eV higher.", "Some polarisation reaches 1 per μm at 1.45 eV, and at 1.58 eV all of them do, a spread of 0.13 eV. The first polarisation lies along b and the last perpendicular to the ab plane, 90° apart.", "Up to 8 eV, the mean ε₂, smoothed, has a peak of 12 at 4.0 eV.", "Light of 589 nm lies above the direct gap, so the index there is the real part of a complex one, which we haven't tested and which can change fast with the wavelength. The mean index rises by 0.2883 from 656 to 486 nm, for an Abbe number of 10.5, which doesn't count, since the crystal absorbs at or near those wavelengths.", "Sunlight (AM1.5G) offers 35.5 mA/cm² above the band gap of 1.32 eV, of which a film 500 nm thick on a mirror, with no reflection at its front, absorbs 29.5 by direct transitions. With only the radiative loss of a perfect absorber with that gap, a film's efficiency would be 27.7%. That is as uncertain as the absorption near the edge.", "The shift exceeds the gap that it corrects, so the strength of the absorption near the edge is uncertain. Where that absorption is strong, the index is uncertain too, even at long wavelengths. In a magnet one shift for all transitions is crude, and those within an ion's own shell, which colour many such crystals, are missing.", "The remaining notes are on the crystal's structure and ground state.", "The crystal's relaxation began in space group Cmcm with 12 atoms in the primitive cell, and didn't keep that symmetry.", "Without a U, the gap in r²SCAN of a compound with moments on an open d shell can be several times too narrow."]}, "run_times": {"this_property": ["HSE06 single point with band energies (24 atoms, 12 k-points, bands at 7 k-points, spin-polarised): 1.8 min on 32 vCPUs (AMD EPYC).", "r²SCAN single point with independent-particle optics, 2 runs (24 atoms, 240 k-points, spin-polarised): 5.5 min (1 k-point for the optics, 70 empty bands) and 3.5 h (144 empty bands) on 16 vCPUs (AMD EPYC).", "Together these used 59 vCPU-hours."]}}